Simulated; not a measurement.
{"formula": "K3(S2O7)(HSO4)", "space_group": "P2_1/c", "property": "Bader charges", "method": {"name": "r²SCAN, with Bader's analysis of the density", "program": "our DFT code", "known_error": "In our tests on over 100 crystals, our DFT code's and VASP's mean charges of an element differed by 0.01 e in the median, and by about 0.3 e at most, in perchlorates, where our DFT code's match a calculation with all the electrons."}, "notes": ["Sites are numbered by element in the order of the structure's list, and are given only where an element's atoms differ by 0.05 e or more.", "A Bader charge is not an oxidation state: in a salt it's usually smaller, and in an alloy it also counts how the atoms share the space.", "Our own script averages the atoms' charges, and gives any maximum of the density on a bond between two like atoms of a non-metal or metalloid to those atoms.", "The remaining notes are on the crystal's structure and ground state.", "The gap in r²SCAN is typically 20 to 30% too narrow, by our tests."], "values": {"mean_charges_e": {"K": 0.91, "H": 0.68, "S": 3.99, "O": -1.4}, "charges_of_unlike_sites_e": {"S1": 3.96, "S2": 3.98, "S3": 4.05, "O1": -1.41, "O2": -1.29, "O3": -1.41, "O4": -1.41, "O5": -1.41, "O6": -1.42, "O7": -1.41, "O8": -1.43, "O9": -1.43, "O10": -1.34, "O11": -1.42}, "mean_basin_volumes_Å3": {"K": 19.8, "H": 1.3, "S": 3.8, "O": 17.0}}, "structure": {"cell": {"a": 13.286, "b": 8.186, "c": 9.678, "beta": 96.91}, "sites": [["K", "4e", 0.0609, 0.0782, 0.2685], ["K", "4e", 0.3124, 0.1147, 0.6485], ["K", "4e", 0.3305, 0.6401, 0.7904], ["H", "4e", 0.4948, 0.0896, 0.0995], ["S", "4e", 0.1019, 0.7289, 0.0112], ["S", "4e", 0.2087, 0.029, 0.947], ["S", "4e", 0.4883, 0.2493, 0.9193], ["O", "4e", 0.0012, 0.6799, 0.9516], ["O", "4e", 0.1088, 0.5931, 0.432], ["O", "4e", 0.1119, 0.7332, 0.6585], ["O", "4e", 0.1708, 0.158, 0.8528], ["O", "4e", 0.1827, 0.6265, 0.971], ["O", "4e", 0.2243, 0.075, 0.0931], ["O", "4e", 0.2908, 0.5644, 0.401], ["O", "4e", 0.3922, 0.1701, 0.3758], ["O", "4e", 0.4235, 0.6481, 0.0884], ["O", "4e", 0.4863, 0.2097, 0.0791], ["O", "4e", 0.4971, 0.0918, 0.8488]], "relaxed_in": "r²SCAN", "starting_structure": "a calculated one from the Materials Project"}, "ground_state": {"method": "r²SCAN", "program": "our DFT code", "energy_above_hull_meV_per_atom": 1, "magnetic_order": "none"}, "run_times": {"this_property": ["Our DFT code, r²SCAN single point with Bader charges (72 atoms, 36 k-points): 1.9 min on 16 vCPUs (Intel Xeon)."]}}